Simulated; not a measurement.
{"series": "In on Cd in wurtzite CdSe", "what_changes": "the dopant's concentration, and with it the shape of its ordered array", "about": "These values are gathered from the members' own records, and the series may have further members that aren't given here. A pair of members is compared in the methods that have both. The methods disagree on it if two put it in opposite orders, each by more than any stated margin, and it's otherwise too close to tell if one is within that margin. Signs are counted likewise. A percentage is null where the mean size is within the margin. Agreement between methods doesn't show that they're right.", "quantities": [{"quantity": "free electrons for each dopant, with holes negative", "methods_and_checks": ["Plane-wave PAW calculations in VASP 6.6.1 (our patched build) of ordered supercells with the undoped lattice, on r²SCAN's structures (with rVV10 in a layered host), with no spin–orbit coupling. Our own script unfolds their bands onto the host's."], "members": [{"member": "1.39% of the Cd sites (2.4×10²⁰ cm⁻³)", "r²SCAN": 1.0, "TASK": 1.0, "LAK": 1.0}, {"member": "2.78% of the Cd sites (4.9×10²⁰ cm⁻³)", "note": "In TASK it mixes so much with the band that its mass is rough.", "HSE06": 1.0, "r²SCAN": 1.0, "TASK": 1.0, "LAK": 1.0}, {"member": "6.25% of the Cd sites (1.1×10²¹ cm⁻³)", "note": "In HSE06, r²SCAN and LAK its effect on the Fermi level is uncertain. In HSE06, r²SCAN and LAK it mixes so much with the band that its mass is rough.", "HSE06": 1.0, "r²SCAN": 1.0, "TASK": 1.0, "LAK": 1.0}], "agreement": {"margin": 0.15, "all methods": {"on_each_member's_sign": {"agree": 3, "disagree": 0}, "on_each_pair's_order": {"agree": 0, "disagree": 0, "too_close_to_tell": 3}}, "TASK against r²SCAN": {"on_each_member's_sign": {"agree": 3, "disagree": 0}, "on_each_pair's_order": {"agree": 0, "disagree": 0, "too_close_to_tell": 3}, "mean_difference": 0.0, "mean_absolute_difference_as_percent_of_the_mean_size": 0.0, "mean_absolute_difference_in_changes_between_members_as_percent_of_their_mean_size": null}, "LAK against r²SCAN": {"on_each_member's_sign": {"agree": 3, "disagree": 0}, "on_each_pair's_order": {"agree": 0, "disagree": 0, "too_close_to_tell": 3}, "mean_difference": 0.0, "mean_absolute_difference_as_percent_of_the_mean_size": 0.0, "mean_absolute_difference_in_changes_between_members_as_percent_of_their_mean_size": null}, "HSE06 against r²SCAN": {"on_each_member's_sign": {"agree": 2, "disagree": 0}, "on_each_pair's_order": {"agree": 0, "disagree": 0, "too_close_to_tell": 1}, "mean_difference": 0.0, "mean_absolute_difference_as_percent_of_the_mean_size": 0.0, "mean_absolute_difference_in_changes_between_members_as_percent_of_their_mean_size": null}}}, {"quantity": "the change in the gap between the host's band edges, at the undoped lattice, in eV", "methods_and_checks": ["Plane-wave PAW calculations in VASP 6.6.1 (our patched build) of ordered supercells with the undoped lattice, on r²SCAN's structures (with rVV10 in a layered host), with no spin–orbit coupling. Our own script unfolds their bands onto the host's. None of these functionals has the carriers' dynamical screening, which narrows a real doped crystal's gap, and only the hybrid has part of their exchange. The gap's narrowing by carriers missed our check: for Si in β-Ga₂O₃ and Zn in GaAs, HSE06 gave only about 12% of that inferred from measurements, and the meta-GGAs about 5%. For 11 isovalent dopants in tetrahedral hosts and In₂O₃, HSE06's change of gap, with the lattice free, always had the measured sign, and a median error of 0.02 eV, or 18% (15 to 34% in the meta-GGAs). It missed our check on the differences between one host's dopants. The array's shape matters. For 147 dopants in two shapes of cell, scaled to one concentration, r²SCAN's change of gap differed by a median of 0.012 eV (28% of it), and for one in ten by over 0.04 eV, or more than its own size. The edges are the host's own, at Γ and at Γ, and each is the mean of any states that the dopant splits, at one k-point of the cell. Its own states, a split-off one or another valley may lie further into the gap."], "members": [{"member": "1.39% of the Cd sites (2.4×10²⁰ cm⁻³)", "r²SCAN": -0.034, "TASK": -0.064, "LAK": -0.033}, {"member": "2.78% of the Cd sites (4.9×10²⁰ cm⁻³)", "note": "In TASK it mixes so much with the band that its mass is rough.", "HSE06": -0.107, "r²SCAN": -0.069, "TASK": -0.114, "LAK": -0.065}, {"member": "6.25% of the Cd sites (1.1×10²¹ cm⁻³)", "note": "In HSE06, r²SCAN and LAK its effect on the Fermi level is uncertain. In HSE06, r²SCAN and LAK it mixes so much with the band that its mass is rough.", "HSE06": -0.29, "r²SCAN": -0.166, "TASK": -0.277, "LAK": -0.16}], "agreement": {"margin": 0.01, "all methods": {"on_each_member's_sign": {"agree": 3, "disagree": 0}, "on_each_pair's_order": {"agree": 3, "disagree": 0}}, "TASK against r²SCAN": {"on_each_member's_sign": {"agree": 3, "disagree": 0}, "on_each_pair's_order": {"agree": 3, "disagree": 0}, "mean_difference": -0.062, "mean_absolute_difference_as_percent_of_the_mean_size": 69.1, "mean_absolute_difference_in_changes_between_members_as_percent_of_their_mean_size": 61.4}, "LAK against r²SCAN": {"on_each_member's_sign": {"agree": 3, "disagree": 0}, "on_each_pair's_order": {"agree": 3, "disagree": 0}, "mean_difference": 0.00367, "mean_absolute_difference_as_percent_of_the_mean_size": 4.1, "mean_absolute_difference_in_changes_between_members_as_percent_of_their_mean_size": 3.8}, "HSE06 against r²SCAN": {"on_each_member's_sign": {"agree": 2, "disagree": 0}, "on_each_pair's_order": {"agree": 1, "disagree": 0}, "mean_difference": -0.081, "mean_absolute_difference_as_percent_of_the_mean_size": 68.9, "mean_absolute_difference_in_changes_between_members_as_percent_of_their_mean_size": 88.7}}}, {"quantity": "the change in the gap once the lattice is free, in eV", "methods_and_checks": ["Plane-wave PAW calculations in VASP 6.6.1 (our patched build) of ordered supercells with the undoped lattice, on r²SCAN's structures (with rVV10 in a layered host), with no spin–orbit coupling. Our own script unfolds their bands onto the host's. None of these functionals has the carriers' dynamical screening, which narrows a real doped crystal's gap, and only the hybrid has part of their exchange. The gap's narrowing by carriers missed our check: for Si in β-Ga₂O₃ and Zn in GaAs, HSE06 gave only about 12% of that inferred from measurements, and the meta-GGAs about 5%. For 11 isovalent dopants in tetrahedral hosts and In₂O₃, HSE06's change of gap, with the lattice free, always had the measured sign, and a median error of 0.02 eV, or 18% (15 to 34% in the meta-GGAs). It missed our check on the differences between one host's dopants. The array's shape matters. For 147 dopants in two shapes of cell, scaled to one concentration, r²SCAN's change of gap differed by a median of 0.012 eV (28% of it), and for one in ten by over 0.04 eV, or more than its own size. The edges are the host's own, at Γ and at Γ, and each is the mean of any states that the dopant splits, at one k-point of the cell. Its own states, a split-off one or another valley may lie further into the gap. To that is added the undoped host's change of gap, in r²SCAN, under the strain that would free the doped cell."], "members": [{"member": "1.39% of the Cd sites (2.4×10²⁰ cm⁻³)", "r²SCAN": -0.042, "TASK": -0.071, "LAK": -0.041}, {"member": "2.78% of the Cd sites (4.9×10²⁰ cm⁻³)", "note": "In TASK it mixes so much with the band that its mass is rough.", "HSE06": -0.122, "r²SCAN": -0.084, "TASK": -0.129, "LAK": -0.08}, {"member": "6.25% of the Cd sites (1.1×10²¹ cm⁻³)", "note": "In HSE06, r²SCAN and LAK its effect on the Fermi level is uncertain. In HSE06, r²SCAN and LAK it mixes so much with the band that its mass is rough.", "HSE06": -0.317, "r²SCAN": -0.193, "TASK": -0.305, "LAK": -0.188}], "agreement": {"margin": 0.01, "all methods": {"on_each_member's_sign": {"agree": 3, "disagree": 0}, "on_each_pair's_order": {"agree": 3, "disagree": 0}}, "TASK against r²SCAN": {"on_each_member's_sign": {"agree": 3, "disagree": 0}, "on_each_pair's_order": {"agree": 3, "disagree": 0}, "mean_difference": -0.062, "mean_absolute_difference_as_percent_of_the_mean_size": 58.3, "mean_absolute_difference_in_changes_between_members_as_percent_of_their_mean_size": 55.0}, "LAK against r²SCAN": {"on_each_member's_sign": {"agree": 3, "disagree": 0}, "on_each_pair's_order": {"agree": 3, "disagree": 0}, "mean_difference": 0.00333, "mean_absolute_difference_as_percent_of_the_mean_size": 3.1, "mean_absolute_difference_in_changes_between_members_as_percent_of_their_mean_size": 2.6}, "HSE06 against r²SCAN": {"on_each_member's_sign": {"agree": 2, "disagree": 0}, "on_each_pair's_order": {"agree": 1, "disagree": 0}, "mean_difference": -0.081, "mean_absolute_difference_as_percent_of_the_mean_size": 58.5, "mean_absolute_difference_in_changes_between_members_as_percent_of_their_mean_size": 78.9}}}, {"quantity": "the Fermi level's depth into the conduction band, in eV", "methods_and_checks": ["Plane-wave PAW calculations in VASP 6.6.1 (our patched build) of ordered supercells with the undoped lattice, on r²SCAN's structures (with rVV10 in a layered host), with no spin–orbit coupling. Our own script unfolds their bands onto the host's. The rise of the absorption edge, or of the Fermi level over the valence edge, missed our check: for 10 donors in oxides and GaN, HSE06's was always above the measured one, by a median of 0.24 eV, or 82%, and the meta-GGAs' by 0.23 to 0.29 eV. It had the right order in 39 of the 41 pairs of one lab's samples that differ by over 0.05 eV. Between two shapes of cell, for 120 donors and acceptors in r²SCAN, the dopant's effect on the Fermi level differed by a median of 0.006 eV (2% of its depth), and for one in ten by over 0.04 eV (9%). Its effect on the mass differed by under 4% of the mass for nine in ten."], "members": [{"member": "1.39% of the Cd sites (2.4×10²⁰ cm⁻³)", "r²SCAN": 0.795, "TASK": 0.633, "LAK": 0.72}, {"member": "2.78% of the Cd sites (4.9×10²⁰ cm⁻³)", "note": "In TASK it mixes so much with the band that its mass is rough.", "HSE06": 1.076, "r²SCAN": 1.046, "TASK": 0.838, "LAK": 0.965}, {"member": "6.25% of the Cd sites (1.1×10²¹ cm⁻³)", "note": "In HSE06, r²SCAN and LAK its effect on the Fermi level is uncertain. In HSE06, r²SCAN and LAK it mixes so much with the band that its mass is rough.", "HSE06": 1.438, "r²SCAN": 1.38, "LAK": 1.299}], "agreement": {"margin": 0.03, "all methods": {"on_each_member's_sign": {"agree": 3, "disagree": 0}, "on_each_pair's_order": {"agree": 3, "disagree": 0}}, "LAK against r²SCAN": {"on_each_member's_sign": {"agree": 3, "disagree": 0}, "on_each_pair's_order": {"agree": 3, "disagree": 0}, "mean_difference": -0.079, "mean_absolute_difference_as_percent_of_the_mean_size": 7.4, "mean_absolute_difference_in_changes_between_members_as_percent_of_their_mean_size": 1.0}, "TASK against r²SCAN": {"on_each_member's_sign": {"agree": 2, "disagree": 0}, "on_each_pair's_order": {"agree": 1, "disagree": 0}, "mean_difference": -0.185, "mean_absolute_difference_as_percent_of_the_mean_size": 20.1, "mean_absolute_difference_in_changes_between_members_as_percent_of_their_mean_size": 18.3}, "HSE06 against r²SCAN": {"on_each_member's_sign": {"agree": 2, "disagree": 0}, "on_each_pair's_order": {"agree": 1, "disagree": 0}, "mean_difference": 0.044, "mean_absolute_difference_as_percent_of_the_mean_size": 3.6, "mean_absolute_difference_in_changes_between_members_as_percent_of_their_mean_size": 8.4}}}, {"quantity": "the electrons' optical mass, in free electron masses", "methods_and_checks": ["Plane-wave PAW calculations in VASP 6.6.1 (our patched build) of ordered supercells with the undoped lattice, on r²SCAN's structures (with rVV10 in a layered host), with no spin–orbit coupling. Our own script unfolds their bands onto the host's. The masses missed our check against measured plasma energies: for 10 pairs of host and dopant, HSE06's median error was 32%, and the meta-GGAs' 19 to 34%. In HSE06, Mo in In₂O₃ got no mass, and counts as a miss. P in Ge was within 1%, Sn in In₂O₃ about 10% too light, C in GaAs 45% too heavy, and Nb in SrTiO₃ 65% too light. Two labs' masses for Al in ZnO themselves differ by a factor of 1.8. Between two shapes of cell, for 120 donors and acceptors in r²SCAN, the dopant's effect on the Fermi level differed by a median of 0.006 eV (2% of its depth), and for one in ten by over 0.04 eV (9%). Its effect on the mass differed by under 4% of the mass for nine in ten."], "members": [{"member": "1.39% of the Cd sites (2.4×10²⁰ cm⁻³)", "r²SCAN": 0.27, "TASK": 0.308, "LAK": 0.278}, {"member": "2.78% of the Cd sites (4.9×10²⁰ cm⁻³)", "note": "In TASK it mixes so much with the band that its mass is rough.", "HSE06": 0.326, "r²SCAN": 0.355, "TASK": 0.401, "LAK": 0.358}, {"member": "6.25% of the Cd sites (1.1×10²¹ cm⁻³)", "note": "In HSE06, r²SCAN and LAK its effect on the Fermi level is uncertain. In HSE06, r²SCAN and LAK it mixes so much with the band that its mass is rough.", "HSE06": 0.457, "r²SCAN": 0.504, "LAK": 0.504}], "agreement": {"margin": 0.04, "all methods": {"on_each_member's_sign": {"agree": 3, "disagree": 0}, "on_each_pair's_order": {"agree": 3, "disagree": 0}}, "LAK against r²SCAN": {"on_each_member's_sign": {"agree": 3, "disagree": 0}, "on_each_pair's_order": {"agree": 3, "disagree": 0}, "mean_difference": 0.00367, "mean_absolute_difference_as_percent_of_the_mean_size": 1.0, "mean_absolute_difference_in_changes_between_members_as_percent_of_their_mean_size": 3.4}, "TASK against r²SCAN": {"on_each_member's_sign": {"agree": 2, "disagree": 0}, "on_each_pair's_order": {"agree": 1, "disagree": 0}, "mean_difference": 0.042, "mean_absolute_difference_as_percent_of_the_mean_size": 13.4, "mean_absolute_difference_in_changes_between_members_as_percent_of_their_mean_size": 9.4}, "HSE06 against r²SCAN": {"on_each_member's_sign": {"agree": 2, "disagree": 0}, "on_each_pair's_order": {"agree": 1, "disagree": 0}, "mean_difference": -0.038, "mean_absolute_difference_as_percent_of_the_mean_size": 8.8, "mean_absolute_difference_in_changes_between_members_as_percent_of_their_mean_size": 12.1}}}, {"quantity": "the electrons' optical mass over that of the undoped host's rigid bands with as many, less one, in %", "methods_and_checks": ["Plane-wave PAW calculations in VASP 6.6.1 (our patched build) of ordered supercells with the undoped lattice, on r²SCAN's structures (with rVV10 in a layered host), with no spin–orbit coupling. Our own script unfolds their bands onto the host's. Between two shapes of cell, for 120 donors and acceptors in r²SCAN, the dopant's effect on the Fermi level differed by a median of 0.006 eV (2% of its depth), and for one in ten by over 0.04 eV (9%). Its effect on the mass differed by under 4% of the mass for nine in ten."], "members": [{"member": "1.39% of the Cd sites (2.4×10²⁰ cm⁻³)", "r²SCAN": 4.0, "TASK": 13.0, "LAK": 4.0}, {"member": "2.78% of the Cd sites (4.9×10²⁰ cm⁻³)", "note": "In TASK it mixes so much with the band that its mass is rough.", "HSE06": 4.0, "r²SCAN": 7.0, "TASK": 18.0, "LAK": 6.0}, {"member": "6.25% of the Cd sites (1.1×10²¹ cm⁻³)", "note": "In HSE06, r²SCAN and LAK its effect on the Fermi level is uncertain. In HSE06, r²SCAN and LAK it mixes so much with the band that its mass is rough.", "HSE06": 3.0, "r²SCAN": 7.0, "LAK": 7.0}], "agreement": {"margin": 8.0, "all methods": {"on_each_member's_sign": {"agree": 0, "disagree": 0, "too_close_to_tell": 3}, "on_each_pair's_order": {"agree": 0, "disagree": 0, "too_close_to_tell": 3}}, "LAK against r²SCAN": {"on_each_member's_sign": {"agree": 0, "disagree": 0, "too_close_to_tell": 3}, "on_each_pair's_order": {"agree": 0, "disagree": 0, "too_close_to_tell": 3}, "mean_difference": -0.333, "mean_absolute_difference_as_percent_of_the_mean_size": null, "mean_absolute_difference_in_changes_between_members_as_percent_of_their_mean_size": null}, "TASK against r²SCAN": {"on_each_member's_sign": {"agree": 0, "disagree": 0, "too_close_to_tell": 2}, "on_each_pair's_order": {"agree": 0, "disagree": 0, "too_close_to_tell": 1}, "mean_difference": 10.0, "mean_absolute_difference_as_percent_of_the_mean_size": null, "mean_absolute_difference_in_changes_between_members_as_percent_of_their_mean_size": null}, "HSE06 against r²SCAN": {"on_each_member's_sign": {"agree": 0, "disagree": 0, "too_close_to_tell": 2}, "on_each_pair's_order": {"agree": 0, "disagree": 0, "too_close_to_tell": 1}, "mean_difference": -3.5, "mean_absolute_difference_as_percent_of_the_mean_size": null, "mean_absolute_difference_in_changes_between_members_as_percent_of_their_mean_size": null}}}, {"quantity": "the rise of the vertical absorption edge with electrons, at the undoped lattice, in eV", "methods_and_checks": ["Plane-wave PAW calculations in VASP 6.6.1 (our patched build) of ordered supercells with the undoped lattice, on r²SCAN's structures (with rVV10 in a layered host), with no spin–orbit coupling. Our own script unfolds their bands onto the host's. None of these functionals has the carriers' dynamical screening, which narrows a real doped crystal's gap, and only the hybrid has part of their exchange. The rise of the absorption edge, or of the Fermi level over the valence edge, missed our check: for 10 donors in oxides and GaN, HSE06's was always above the measured one, by a median of 0.24 eV, or 82%, and the meta-GGAs' by 0.23 to 0.29 eV. It had the right order in 39 of the 41 pairs of one lab's samples that differ by over 0.05 eV."], "members": [{"member": "1.39% of the Cd sites (2.4×10²⁰ cm⁻³)", "r²SCAN": 0.85, "TASK": 0.66, "LAK": 0.775}, {"member": "2.78% of the Cd sites (4.9×10²⁰ cm⁻³)", "note": "In TASK it mixes so much with the band that its mass is rough.", "HSE06": 1.121, "r²SCAN": 1.12, "TASK": 0.866, "LAK": 1.041}, {"member": "6.25% of the Cd sites (1.1×10²¹ cm⁻³)", "note": "In HSE06, r²SCAN and LAK its effect on the Fermi level is uncertain. In HSE06, r²SCAN and LAK it mixes so much with the band that its mass is rough.", "HSE06": 1.219, "r²SCAN": 1.27, "LAK": 1.22}], "agreement": {"margin": 0.03, "all methods": {"on_each_member's_sign": {"agree": 3, "disagree": 0}, "on_each_pair's_order": {"agree": 3, "disagree": 0}}, "LAK against r²SCAN": {"on_each_member's_sign": {"agree": 3, "disagree": 0}, "on_each_pair's_order": {"agree": 3, "disagree": 0}, "mean_difference": -0.068, "mean_absolute_difference_as_percent_of_the_mean_size": 6.3, "mean_absolute_difference_in_changes_between_members_as_percent_of_their_mean_size": 6.9}, "TASK against r²SCAN": {"on_each_member's_sign": {"agree": 2, "disagree": 0}, "on_each_pair's_order": {"agree": 1, "disagree": 0}, "mean_difference": -0.222, "mean_absolute_difference_as_percent_of_the_mean_size": 22.5, "mean_absolute_difference_in_changes_between_members_as_percent_of_their_mean_size": 23.7}, "HSE06 against r²SCAN": {"on_each_member's_sign": {"agree": 2, "disagree": 0}, "on_each_pair's_order": {"agree": 1, "disagree": 0}, "mean_difference": -0.025, "mean_absolute_difference_as_percent_of_the_mean_size": 2.2, "mean_absolute_difference_in_changes_between_members_as_percent_of_their_mean_size": 34.7}}}, {"quantity": "the lattice's mean linear strain over the dopants' density, in Å³", "methods_and_checks": ["r²SCAN in VASP 6.6.1 (our patched build): the stress of an ordered supercell, relaxed at the undoped lattice, over the host's stiffness. Against measured lattices, for 17 dopants in Si, Ge, diamond, GaAs, GaSb and two oxides, the median error in the strain over the dopants' density was 0.25 Å³, or 9%, with every sign right, which passed our check. In those oxides, Nb's in SrTiO₃ was 1% too large, and Sn's in In₂O₃ 37% too small. It has no layered host."], "members": [{"member": "1.39% of the Cd sites (2.4×10²⁰ cm⁻³)", "r²SCAN": 3.63}, {"member": "2.78% of the Cd sites (4.9×10²⁰ cm⁻³)", "note": "In TASK it mixes so much with the band that its mass is rough.", "r²SCAN": 3.57}, {"member": "6.25% of the Cd sites (1.1×10²¹ cm⁻³)", "note": "In HSE06, r²SCAN and LAK its effect on the Fermi level is uncertain. In HSE06, r²SCAN and LAK it mixes so much with the band that its mass is rough.", "r²SCAN": 3.38}]}]}